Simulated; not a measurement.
{"material": "amorphous Si₀.₈Tm₀.₂O₁.₉ on 4H-SiC", "family": "amorphous insulators on GaN and silicon carbide", "design": {"channel": "4H-SiC", "host": "Si", "guest": "Tm", "share": 0.2, "nitrogen": 0}, "what": "band alignment of amorphous Si₀.₈Tm₀.₂O₁.₉ on 4H-SiC(0001)", "method": "The line-up is the mean of 10 stacks in r²SCAN, and the insulator's edges are the median of 6 vibrating cells in dielectric-dependent PBE0. All were quenched with the learned potential PET-MAD. The channel's edges are HSE06's, with spin–orbit coupling. The code is our DFT code, but for the channel's lattice and spin–orbit shift and the permittivity, which are VASP's. The interfaces are abrupt, with no interlayer. A stack has a gap if r²SCAN gives it over 0.3 eV at its one k-point. The others are averaged in, and the barriers are unsound if they are the majority. The optical permittivity is from r²SCAN in VASP.", "check_against_measurements": {"summary": "Barriers for holes were compared with 18 photoemission values from three groups, mostly of simple oxides on GaN. A change of insulator within one group's values was 0.63 eV off, against 1.03 eV for predicting no change, but among the metal oxides alone it was hardly better than predicting no change. Barriers for electrons failed the same check (1.6 eV off, no better than no change), and oxynitrides, the interface's own dipole and the other properties are unchecked.", "properties": {"barrier for holes": {"bar": "missed, with an error in a change of 0.63 eV, where 0.5 was allowed and predicting no change gives 1.03", "least_change_taken_as_resolved": "0.65 eV"}}, "failed": {"barrier for electrons": "an error in a change of 1.63 eV, against a bar of 0.50 and 1.60 for predicting no change"}}, "known_limit": "Against 12 measured cases on GaN and SiC, ten of this method's conduction edges were within about 0.8 eV, as often high as low. MgO's was about 3 eV too low, and that of an oxide of Al and Ti 1.5 eV too high. So a change in the barrier for electrons between insulators was no better than predicting none. Where our DFT code holds a lanthanide's 4f shell in the core, it uses pslibrary's PAW files with an added f projector. That projector was set by agreement with VASP, so a repeat in VASP isn't wholly independent.", "caveats": ["The learned potential treated Tm as Lu. DFT has Tm with its 4f shell in the core, so the edges leave out any 4f levels.", "By our own rule, a cell is partly crystallised if its cations' strongest Bragg peak is over half a perfect crystal's. Glassy ones have 0.15 to 0.4 of it, and some lie between.", "The hybrid's gaps of these glasses can miss those of real films by about 2 eV either way. Silica's is 9.9 eV against a measured 8.9 (Afanas'ev and Stesmans, 2000), and MgO's barriers on GaN are 2.3 eV for holes and 0.1 for electrons, against a measured 1.2 and 2.8 (Supardan and colleagues, 2019)."], "against_photoemission": "This very pair wasn't compared. In the check's SiO₂ on 4H-SiC, the insulator's conduction edge over the channel's valence edge is 0.13 eV above one group's measured value, and the barrier for holes is 0.88 eV above one group's measured value. This design may miss by another amount.", "percent_of_stacks_with_a_gap": 100.0, "channel_gap_ev": 3.137, "values": {"electron_barrier_ev": 2.18, "hole_barrier_ev": 3.089, "insulator_gap_ev": 8.407, "density_g_cm3": 3.368, "optical_permittivity": 2.357}, "standard_errors_of_sampling": {"electron_barrier_ev": 0.151, "hole_barrier_ev": 0.192, "insulator_gap_ev": 0.122, "density_g_cm3": 0.069, "optical_permittivity": 0.03}, "partly_crystallised_but_counted_with_the_rest": {"stacks": "0 of 10", "cells_of_the_glass": "0 of 6"}, "definitions": "The barrier for holes is the channel's valence edge less the insulator's, and that for electrons is the insulator's conduction edge less the channel's. By our own rule, the glass's valence edge passes over one filled level for every 20 anions, which in oxides usually puts it 0.2 to 0.7 eV under the highest, and with nitrogen can put it further. Its conduction edge passes over up to as many empty levels that are spread over fewer than ten atoms.", "run_times": ["r²SCAN and HSE06 on the channel's crystal in our DFT code (8 atoms): 8 s on 16 vCPUs (Intel Xeon).", "melt, quench and vibrations of the glass with PET-MAD, 6 runs (116 atoms): 1,670 to 2,416 s each on 4 vCPUs (AMD EPYC, Intel Xeon).", "r²SCAN relaxation of the glass in our DFT code, 6 runs (116 atoms): 146 to 759 s each on 16 vCPUs (AMD EPYC, Intel Xeon).", "levels of the glass in our DFT code, once with HSE06 and twice with dielectric-dependent PBE0, 6 runs (116 atoms): 254 to 1,258 s each on 16 vCPUs (AMD EPYC, Intel Xeon).", "melt and quench of the insulator on the channel with PET-MAD, 10 runs (296 atoms): 1,083 to 3,422 s each on 16 vCPUs (AMD EPYC).", "r²SCAN relaxation of the stack in our DFT code, 10 runs (392 atoms): 172 to 1,094 s each on 16 vCPUs (AMD EPYC, Intel Xeon)."]}